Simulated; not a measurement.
{"fragment": "MoI2", "formula": "MoI2", "face": "hexagonal MoSi₂(10-11)", "about": "Part of a network of reactions for the thermal atomic layer deposition of MoSi2 on itself. The slab was cut from the crystal at rev-vdW-DF2's lattice (a = 4.612, c = 6.600 Å), and is 6.8 Å thick, with its lowest 45% of atoms held and Si outermost. In rev-vdW-DF2 it had the lowest surface energy, by only 0.7%, of 24 endings of 6 low-index faces that aren't polar, each in its smallest cell, at chemical potentials midway between those of the film's equilibria with its two neighbouring solids. In rev-vdW-DF2's tests of this slab with Cl, CO and an adatom, a finer k-mesh than the energies' moved an energy of adsorption by up to 0.02 eV (1.5%), a wider cell (where the site was the same) by 0.02 eV (1.3%), and more held layers by 0.03 eV (2.0%), where the percentages are of those energies' mean size. The solid MoSi2 of a cycle's reactions is the usual form, against which this one's static energy is +0.028 eV an atom in rev-vdW-DF2. The film is taken to be this form of the crystal, though it may grow in another, or be amorphous.", "method": "Plane-wave PAW DFT. rev-vdW-DF2 made the structures and vibrations, from starts that learned potentials proposed, and r²SCAN+rVV10, optB88-vdW and RPBE are single points on those structures. optB88-vdW is close kin to rev-vdW-DF2, so their agreement shows little, and RPBE has no dispersion, so it binds large fragments too weakly. A star marks what is adsorbed. Each fragment is alone in its cell on a clean face, where a film that grows is crowded and rough. Energies are electronic, with no zero-point energy unless they say so. The slab is Mo18Si42, with its lowest 27 atoms held, in a cell of 1.07 nm² by 22.5 Å, with a dipole correction. Its k-mesh is 2×2 shifted for structures and 3×3 for energies, which are extrapolated from a Gaussian smearing of 0.2 eV. Each energy had a search for lower electronic states. rev-vdW-DF2's also tested for a magnet, and the other methods have spin only where it found one. Free molecules and solids were relaxed in rev-vdW-DF2 too, in cells and meshes of their own, and each method has one cutoff for them and the slab. Atoms count as bonded within 1.22 times the sum of their covalent radii plus 0.1 Å, and hollows of different stacking aren't told apart. Wavenumbers are with the slab held still, so by the reduced mass the stretch of a bond to one of its atoms is too low, by up to about half where that atom is much the lighter.", "search": "The learned potential PET-MAD relaxed 112 starts, which were made by docking it at random sites. It then tried 64 changes to the lowest. Another learned potential relaxed 144 more starts. DFT relaxed 5 of the proposed structures.", "known_errors": ["Against 9 binding energies of H, O and small molecules on Ru, Rh and Ir, derived from measurements, the mean absolute error was 0.33 eV (29% of the mean size) in rev-vdW-DF2, 0.49 (43%) in r²SCAN+rVV10, 0.33 (29%) in optB88-vdW and 0.29 (25%) in RPBE. In rev-vdW-DF2, all of them were too strong. RPBE's error is mostly that of NH₃ and two alkanes, which it binds too weakly or not at all. In rev-vdW-DF2, 7 differences between them of over 0.2 eV (0.61 on average) were 25% off, and 100% had the right sign. So rev-vdW-DF2 missed our pass mark (0.2 eV and 25%, with differences under 50% off and 85% right in sign). Trends between faces are barely tested. No measured case had a halogen, a precursor or a large ligand, or was on Mo or a compound.", "In all 26 whole reactions that were checked against tabulated enthalpies (of metal halides, carbonyls and RuO₄), all four methods put the way from the gaseous precursor to the film too far uphill, by a mean 1.6 to 1.9 eV a molecule (47% to 57% of the mean size). Their spread doesn't show this error, and how it's shared among the steps is unknown.", "A random 75 early fragments were searched again, about three times as hard and from another seed. In rev-vdW-DF2 that found a state over 0.1 eV lower (3% of a mean formation energy) in 6 of them, by at most 0.8 eV. The larger ones among them had had about 50 to 65 starts on PET-MAD, where later ones have 112."], "first_starts_that_became_something_else_on_PET-MAD": {"MoI* + I*": 12}, "formation_energy_eV": {"reaction": "Mo(solid) + 2 HI(g) → MoI2* + H2(g)", "rev-vdW-DF2": -2.44, "r²SCAN+rVV10": -2.74, "optB88-vdW": -2.54, "RPBE": -1.77, "range": "0.97 eV, 41% of their mean size (0.30 eV without RPBE)", "signs": "agree"}, "in_rev-vdW-DF2": {"bonded": "Mo to 1 Mo and 4 Si; I to 1 Si", "bonds_to_the_slab_Å": {"Mo1–Si(s)": [2.45, 2.47, 2.56, 2.57], "Mo1–Mo(s)": [2.58], "I3–Si(s)": [2.58]}, "own_bonds_Å": {"Mo1–I2": 2.66, "Mo1–I3": 3.05}, "bader_charge_e": -0.3, "bader_charges_e": {"Mo1": 0.45, "I2": -0.4, "I3": -0.34}, "work_function_eV": {"clean": 5.07, "with_it": 5.15}, "d_band_centre_of_the_bonded_atoms_when_clean_eV": -0.28, "largest_move_of_a_slab_atom_Å": 0.38, "poses_and_their_eV_above_it_on_the_structures_mesh": [["Mo to 1 Mo and 4 Si; I to 1 Si", 0.0], ["Mo to 3 Mo and 3 Si; I to 1 Mo and 1 Si", 0.0], ["Mo to 1 Mo and 4 Si", 0.12], ["Mo to 2 Mo and 3 Si; I to 1 Mo and 1 Si", 0.23], ["Mo to 3 Mo and 3 Si; I to 1 Mo and 1 Si", 0.26]], "structure_Å": "Mo1 0.00 0.00 0.81; I2 -0.16 1.52 2.99; I3 -0.48 -2.61 2.32; Mo(s) 0.15 1.06 -1.54; Si(s) 1.26 -1.30 -0.86; Si(s) -2.12 -0.07 -0.40; Si(s) 2.31 0.87 0.12; Si(s) -0.91 -2.18 -0.19"}, "run_times": ["a search for a fragment's poses with the learned potential PET-MAD (63 atoms): 659 s on 16 vCPUs (Intel Xeon).", "relaxations with a learned potential, and not DFT (63 atoms): 19 s on one shared H100.", "rev-vdW-DF2 relaxation of a slab, 6 runs (60 to 63 atoms): 35 to 358 s each on 16 vCPUs (AMD EPYC, Intel Xeon).", "rev-vdW-DF2 single point on a slab, with a search for lower electronic states, 4 runs (60 to 63 atoms): 17 to 297 s each on 16 vCPUs (AMD EPYC, Intel Xeon).", "r²SCAN+rVV10 single point on a slab, with a search for lower electronic states, 2 runs (60 to 63 atoms): 61 to 80 s each on 16 vCPUs (AMD EPYC).", "optB88-vdW single point on a slab, with a search for lower electronic states, 2 runs (60 to 63 atoms): 39 to 101 s each on 16 vCPUs (AMD EPYC, Intel Xeon).", "RPBE single point on a slab, with a search for lower electronic states, 2 runs (60 to 63 atoms): 21 to 34 s each on 16 vCPUs (AMD EPYC, Intel Xeon).", "rev-vdW-DF2 force constants of an adsorbate by finite differences in the DFT code (63 atoms): 216 s on 16 vCPUs (AMD EPYC)."]}